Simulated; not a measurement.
{"formula": "Sr5In2Bi6", "space_group": "Pbam", "property": "core-level shift in X-ray photoemission", "of": {"line": "In 3d", "reference": "indium, in space group 139"}, "method": {"name": "r²SCAN without spin–orbit coupling, with a core electron lifted to the Fermi level on one atom in a supercell of 104 atoms, and the valence electrons relaxed (ΔSCF). Our own script subtracts the reference crystal's result", "program": "VASP 6.6.1", "known_error": "In our tests on 43 lines of metals it missed the measured shifts by 0.3 eV on average, and Pd's and Pt's in intermetallics were about 0.6 too high."}, "notes": ["A positive shift is a higher binding energy than the reference's. The initial-state part is from the level's depth in the ground state, and the screening part is positive where the hole is screened less well than in the reference. Satellites, vibrations and surfaces are left out.", "The level's depth is from the crystal's own cell, and the screening part from two runs of the supercell with the same settings, with the hole and without. There the hole's atom is a species of its own, and the others may have softer PAW files.", "The reference was calculated at its measured structure."], "values": {"binding_energy_from_the_fermi_level_eV": 444.08, "binding_energy_shift_eV": 0.18, "initial_state_part_eV": -0.06, "screening_part_eV": 0.24, "counted_from": "the Fermi level", "reference_counted_from": "the Fermi level"}, "structure": {"cell": {"a": 7.837, "b": 24.669, "c": 4.758}, "sites": [["Sr", "2a", 0, 0, 0], ["Sr", "4g", 0.0355, 0.4112, 0], ["Sr", "4g", 0.2311, 0.2448, 0], ["In", "4h", 0.1807, 0.1208, 0.5], ["Bi", "4g", 0.0386, 0.8642, 0], ["Bi", "4h", 0.0077, 0.6882, 0.5], ["Bi", "4h", 0.1956, 0.5024, 0.5]], "relaxed_in": "r²SCAN+rVV10", "starting_structure": "a calculated one from the Materials Project"}, "ground_state": {"method": "r²SCAN+rVV10", "program": "our DFT code", "energy_above_hull_meV_per_atom": 0, "magnetic_order": "none"}, "run_times": {"this_property": ["VASP, r²SCAN ground state with its core levels, 2 runs: 42 s (1 atom, 20×20×20 k-mesh) and 40 min (26 atoms, 120 k-points) on 16 vCPUs (AMD EPYC).", "VASP, r²SCAN ΔSCF core-level binding energy from a ground state and a core-hole run, 2 runs: 4.8 min (27 atoms, 75 k-points) and 24 min (104 atoms, 8 k-points) on 16 vCPUs (AMD EPYC).", "Together these used 18 vCPU-hours.", "Its runs, timed or not, include those on its reference."]}}